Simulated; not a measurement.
{"formula": "CaGa2(SeO3)4", "space_group": "P-1", "property": "electric field gradients and quadrupole couplings", "method": {"name": "r²SCAN", "program": "dft", "known_error": "In our tests on 74 crystals, 83 quadrupole couplings of various elements lay typically 10% from the measured ones, and within 25% four times in five, though small ones can be far off."}, "notes": ["The gradients are for atoms at rest. Vzz is the tensor's principal value of largest size. A coupling is the size of eQVzz/h, for the isotope's tabulated quadrupole moment Q (Stone, IAEA, INDC(NDS)-0833, 2021). A site's number counts its element's sites in the structure's order.", "The remaining notes are on the crystal's structure and ground state.", "The gap in r²SCAN is typically 20 to 30% too narrow, by our tests."], "caution": "Some of these results are doubtful; see the notes after them.", "values": {"sites": {"Ca": {"Vzz_1e21_V_per_m2": 0.85, "asymmetry": 0.61, "isotope": "43Ca", "quadrupole_coupling_size_MHz": 0.84, "highest_NQR_line_MHz": 0.173}, "Ga1": {"Vzz_1e21_V_per_m2": 1.64, "asymmetry": 0.85, "Vzz_axis": "at 83° to its shortest bond (to O)", "isotope": "69Ga", "quadrupole_coupling_size_MHz": 6.77, "highest_NQR_line_MHz": 3.77}, "Ga2": {"Vzz_1e21_V_per_m2": -1.95, "asymmetry": 0.62, "Vzz_axis": "at 15° to its shortest bond (to O)", "isotope": "69Ga", "quadrupole_coupling_size_MHz": 8.05, "highest_NQR_line_MHz": 4.27}, "Ga3": {"Vzz_1e21_V_per_m2": -6.63, "asymmetry": 0.75, "Vzz_axis": "towards a neighbouring O", "isotope": "69Ga", "quadrupole_coupling_size_MHz": 27.4, "highest_NQR_line_MHz": 14.9}, "Se1": {"Vzz_1e21_V_per_m2": -37.0, "asymmetry": 0.13}, "Se2": {"Vzz_1e21_V_per_m2": -36.0, "asymmetry": 0.09}, "Se3": {"Vzz_1e21_V_per_m2": -35.3, "asymmetry": 0.04}, "Se4": {"Vzz_1e21_V_per_m2": -35.9, "asymmetry": 0.06}, "O1": {"Vzz_1e21_V_per_m2": 14.8, "asymmetry": 0.19, "isotope": "17O", "quadrupole_coupling_size_MHz": 9.14, "highest_NQR_line_MHz": 2.72}, "O2": {"Vzz_1e21_V_per_m2": 14.7, "asymmetry": 0.25, "isotope": "17O", "quadrupole_coupling_size_MHz": 9.1, "highest_NQR_line_MHz": 2.7}, "O3": {"Vzz_1e21_V_per_m2": 12.8, "asymmetry": 0.52, "isotope": "17O", "quadrupole_coupling_size_MHz": 7.91, "highest_NQR_line_MHz": 2.26}, "O4": {"Vzz_1e21_V_per_m2": 13.0, "asymmetry": 0.65, "isotope": "17O", "quadrupole_coupling_size_MHz": 8.03, "highest_NQR_line_MHz": 2.25}, "O5": {"Vzz_1e21_V_per_m2": 13.6, "asymmetry": 0.56, "isotope": "17O", "quadrupole_coupling_size_MHz": 8.44, "highest_NQR_line_MHz": 2.4}, "O6": {"Vzz_1e21_V_per_m2": 13.3, "asymmetry": 0.58, "isotope": "17O", "quadrupole_coupling_size_MHz": 8.2, "highest_NQR_line_MHz": 2.33}, "O7": {"Vzz_1e21_V_per_m2": 15.0, "asymmetry": 0.38, "isotope": "17O", "quadrupole_coupling_size_MHz": 9.26, "highest_NQR_line_MHz": 2.71}, "O8": {"Vzz_1e21_V_per_m2": 13.6, "asymmetry": 0.31, "isotope": "17O", "quadrupole_coupling_size_MHz": 8.39, "highest_NQR_line_MHz": 2.47}, "O9": {"Vzz_1e21_V_per_m2": 14.0, "asymmetry": 0.24, "isotope": "17O", "quadrupole_coupling_size_MHz": 8.68, "highest_NQR_line_MHz": 2.58}, "O10": {"Vzz_1e21_V_per_m2": 14.2, "asymmetry": 0.4, "isotope": "17O", "quadrupole_coupling_size_MHz": 8.82, "highest_NQR_line_MHz": 2.57}, "O11": {"Vzz_1e21_V_per_m2": 13.7, "asymmetry": 0.44, "isotope": "17O", "quadrupole_coupling_size_MHz": 8.48, "highest_NQR_line_MHz": 2.46}, "O12": {"Vzz_1e21_V_per_m2": 14.0, "asymmetry": 0.37, "isotope": "17O", "quadrupole_coupling_size_MHz": 8.65, "highest_NQR_line_MHz": 2.53}}}, "structure": {"cell": {"a": 5.108, "b": 6.839, "c": 14.503, "alpha": 85.51, "beta": 88.85, "gamma": 83.54}, "sites": [["Ca", "2i", 0.0748, 0.001, 0.2497], ["Ga", "1a", 0, 0, 0], ["Ga", "1b", 0, 0, 0.5], ["Ga", "2i", 0.4615, 0.4969, 0.2506], ["Se", "2i", 0.0379, 0.4459, 0.8798], ["Se", "2i", 0.0408, 0.5534, 0.6195], ["Se", "2i", 0.4593, 0.1897, 0.5898], ["Se", "2i", 0.4815, 0.1905, 0.0883], ["O", "2i", 0.0055, 0.2823, 0.972], ["O", "2i", 0.0783, 0.7132, 0.5264], ["O", "2i", 0.1041, 0.6597, 0.2084], ["O", "2i", 0.1825, 0.6582, 0.7082], ["O", "2i", 0.1968, 0.0573, 0.6106], ["O", "2i", 0.2145, 0.9339, 0.887], ["O", "2i", 0.2892, 0.4016, 0.3609], ["O", "2i", 0.2937, 0.0005, 0.4125], ["O", "2i", 0.3005, 0.9955, 0.0845], ["O", "2i", 0.3709, 0.4081, 0.8613], ["O", "2i", 0.3815, 0.2466, 0.1982], ["O", "2i", 0.4926, 0.7594, 0.2987]], "relaxed_in": "r²SCAN", "starting_structure": "a guess, made by putting other elements into another crystal's structure, and relaxing or resizing it with learned potentials"}, "ground_state": {"method": "r²SCAN", "program": "dft", "energy_above_hull_meV_per_atom": 0, "magnetic_order": "none"}, "notes_on_the_results": {"notes": ["By Löwdin's projections, Ga1's p orbital along the axis of Vzz holds 0.44 electrons, and the two across it 0.45 each on average; Ga2's p orbital along the axis of Vzz holds 0.45 electrons, and the two across it 0.45 each on average; Ga3's p orbital along the axis of Vzz holds 0.45 electrons, and the two across it 0.43 each on average. These counts move charge from anions to cations, so they compare only between sites with like neighbours, and to about 0.03 electron. In our tests an imbalance of under 0.2 electron followed the gradient poorly.", "Where the asymmetry is near 1, Vzz's sign and axis say little."]}, "run_times": {"this_property": ["r²SCAN single point with electric field gradients (38 atoms, 80 k-points): 27 s on 16 vCPUs (AMD EPYC).", "r²SCAN single point (38 atoms, 80 k-points): 43 s on 16 vCPUs (AMD EPYC).", "Together these used 19 vCPU-minutes."]}}